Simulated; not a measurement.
{"formula": "RbCdCrF6", "space_group": "Imma", "property": "band gap", "method": {"name": "HSE06, without phonons or spin–orbit coupling", "program": "dft", "known_error": "In our tests on 44 magnetic insulators of 3d metals, HSE06 missed the measured gap, mostly an edge of absorption, by 0.7 eV on average, and was usually too wide."}, "notes": ["Excitations within a partly filled d shell can absorb light far below this gap.", "The remaining notes are on the crystal's structure and ground state.", "r²SCAN+U can choose the wrong magnetic order, or give one to a crystal that really has none."], "values": {"band_gap_eV": 5.1, "gap_type": "direct", "valence_top_at": "Γ", "conduction_bottom_at": "Γ", "least_direct_gap_eV": 5.1, "sizes_of_the_largest_moments_within_atomic_spheres_μB": {"Cr": 2.41}}, "structure": {"cell": {"a": 7.359, "b": 7.462, "c": 10.142}, "sites": [["Rb", "4e", 0, 0.25, 0.5983], ["Cd", "4a", 0, 0, 0], ["Cr", "4c", 0.25, 0.25, 0.25], ["F", "4e", 0, 0.25, 0.2031], ["F", "4e", 0, 0.25, 0.8941], ["F", "16j", 0.2307, 0.0705, 0.3818]], "relaxed_in": "r²SCAN+U (U = 1 eV on Cr)", "starting_structure": "a calculated one from the Alexandria database"}, "ground_state": {"method": "r²SCAN+U", "program": "dft", "energy_above_hull_meV_per_atom": 16, "band_gap_eV": 3.47, "magnetic_order": "antiferromagnetic"}, "run_times": {"this_property": ["HSE06 single point with band energies (18 atoms, 3×3×3 k-mesh, bands at 4 k-points, spin-polarised): 49 s on 16 vCPUs (Intel Xeon)."]}}